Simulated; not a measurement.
{"formula": "HfZr3Al8", "space_group": "R3m", "property": "optical response and colour of a metal", "method": {"name": "r²SCAN", "program": "dft", "known_error": "In our tests on 21 metals, its reflectance near 633 nm missed the measured one by 4 percentage points in the median, but by 19 to 28 in copper, TiN and AuAl₂, and in an earlier test by 38 in VN."}, "notes": ["The spectrum is that of independent particles, without local fields or spin–orbit coupling. The free electrons' damping isn't calculated, but taken as 0.1 eV. The transitions between bands are smeared by 0.1 eV, and their lifetimes, which would smooth peaks and dips, are left out.", "A reflectance is a flat surface's at normal incidence, and the colour is that of its mirror reflection in daylight. They and ε are means over polarisations. The film is free-standing and has that mean ε, and the sunlight is AM1.5G. The sphere is far smaller than the wavelength, and a value for a range is a mean over photon energy.", "The lowest plasmon is taken as the first energy at which ε₁ rises through zero with an ε₂ under 2, or under 5 if that zero is sharp. The strongest peak of energy loss can lie far higher. Over 8 eV ε₁ often grazes zero, so the plasmon can be many eV wide, and another zero could have counted. Its energy hasn't been tested against measurement."], "values": {"unscreened_plasma_energy_of_free_electrons_eV": 1.83, "polarisation_of_plasmon_and_onset": "none, as they are those of the mean ε", "lowest_plasmon_eV": 16.6, "interband_onset_eV": null, "reflectance_percent": {"450 nm": 55, "550 nm": 57, "633 nm": 58, "650 nm": 59}, "permittivity_at_633_nm": {"ε1": 3.2, "ε2": 30}, "interband_ε2": {"0.5 eV": 65, "0.75 eV": 46, "1 eV": 33, "1.25 eV": 30, "1.5 eV": 31, "2 eV": 29, "3 eV": 19, "5 eV": 11}, "colour_CIELAB": {"L*": 80, "a*": -1, "b*": 2, "C*": 2}, "sunlight_absorbed_by_an_opaque_piece_percent": 42, "daylight_through_a_10_nm_film_percent": 16, "width_of_hyperbolic_range_eV": 0.0, "absorption_of_a_small_sphere_in_water_um2_per_um3": {"400 to 700 nm": 11, "700 to 1350 nm": 3.5}, "mean_interband_ε2_from_800_to_2500_nm": 38}, "structure": {"cell": {"a": 5.294, "c": 25.908}, "sites": [["Hf", "3a", 0, 0, 0], ["Zr", "3a", 0, 0, 0.1249], ["Zr", "3a", 0, 0, 0.4998], ["Zr", "3a", 0, 0, 0.6255], ["Al", "3a", 0, 0, 0.3126], ["Al", "3a", 0, 0, 0.8125], ["Al", "9b", 0.1667, 0.8333, 0.3957], ["Al", "9b", 0.1665, 0.8335, 0.8961]], "relaxed_in": "r²SCAN", "starting_structure": "a calculated one from the Alexandria database"}, "ground_state": {"method": "r²SCAN", "program": "dft", "energy_above_hull_meV_per_atom": 4, "magnetic_order": "none"}, "notes_on_the_results": {"notes": ["The mean ε₁ first rises through zero at 3.33 eV, but with an ε₂ of 16 that is too damped to count as a plasmon. The lowest zero that is sharp, or has little loss, is the plasmon at 16.60 eV.", "The mean ε₂ of the transitions between bands is already over 1 at 0.3 eV, the lowest energy that is looked at, so no onset is given. A clear window, in which it stays under 1 just above the plasmon, is looked for only where the plasmon lies under 5 eV.", "The absorption of a small sphere of it in water has no strong, clear peak between 0.5 and 5 eV, but rises to 48 μm² per μm³ by 5 eV. The sphere's plasmon needs ε₁ near −3.5 and a small ε₂."]}, "run_times": {"this_property": ["r²SCAN single point with independent-particle optics (12 atoms, 256 k-points, 126 bands, k·p interpolation between the k-points): 45 s on 4 vCPUs (AMD EPYC)."]}}